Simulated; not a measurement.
{"material": "amorphous SiO₂/largely crystalline HfO₂ with an oxide layer of 75% Mo and 25% Pb", "family": "dipole layers between amorphous silica and largely crystalline hafnia", "design": {"dopant": "Mo", "codopant": "Pb", "share": 25}, "added_cations_1e14_per_cm2": {"Mo": 5.44, "Pb": 1.81}, "method": "Learned potentials made this structure. NEP89 quenched the two films, and PET-MAD relaxed them, and then, with every mass set to 25 u, melted the middle of the stack at 5000 K, held it at 3200 K for 4.5 ps, cooled it to 1400 K in 9 ps and then to 100 K, and relaxed it. r²SCAN at 500 eV (PAW, Γ point, dipole correction) then relaxed it for up to 12 steps, towards 0.12 eV/Å. Atoms tagged 0 stayed where the potentials put them, and those tagged 2 moved as one body. The undoped stacks' and crystalline oxides' values were calculated beforehand in the DFT code, with the same PAW files. A threshold shift is the vacuum step of a blank, which is the same stack with a layer of HfO₂, less this stack's.", "check_against_measurements": "This method missed its check: for six elements, differences between mean shifts were 0.32 V off, where 0.25 was allowed and predicting no change gives 0.44. That supports a large change's direction, and not its size. The other quantities are unchecked. No measured shift was compared for Mo. No measured shift was compared for Pb.", "limits": "There is no silicon channel, gate metal or fixed charge, and the layer was put at the interface by hand. The potentials have no explicit long-range electrostatics. PET-MAD's energies favour large dipoles more than r²SCAN's do, so it probably exaggerates differences between layers. The slab's free faces can set its gap. The melt's height is fixed by an assumed volume for each oxide, which the added thickness mostly repeats.", "note": "This is one small glass. Its step scatters from glass to glass by 0.6 to 1.2 V, depending on the layer, so only the mean of many is a prediction. A state's shares are as the DFT code divides it among the atoms, and another division would give other shares.", "zero_of_the_shifts": "The blank only adds HfO₂ to HfO₂, which should shift nothing, yet its vacuum step lies 0.26 ± 0.05 V from that of the stack with no layer, for an unknown cause. So the zero of these shifts is unsure by about that much, and those from the blank were mostly more negative than the measured ones.", "threshold_shift_of_all_cells_V": {"mean": -0.467, "standard_error": 0.072, "cells": 124, "mean_from_the_stack_with_no_layer": -0.209}, "r2SCAN": {"vacuum_step_hafnia_less_silica_eV": -1.383, "slab_gap_eV": 2.823, "highest_filled_state_shares": {"O": 0.84, "Si": 0.03, "Hf": 0.0, "Mo": 0.02, "Pb": 0.11}, "lowest_empty_state_shares": {"O": 0.41, "Si": 0.0, "Hf": 0.01, "Mo": 0.57, "Pb": 0.01}, "threshold_shift_V": -0.225, "largest_force_left_eV_per_angstrom": 1.098, "dopants": {"Mo": {"effective_coordination_number": 3.83, "oxygen_bond_angstrom": 1.777, "share_of_its_oxygens_on_Si": 0.21, "share_of_its_oxygens_on_Hf": 0.33}, "Pb": {"effective_coordination_number": 3.31, "oxygen_bond_angstrom": 2.326, "share_of_its_oxygens_on_Si": 0.25, "share_of_its_oxygens_on_Hf": 0.25}}, "Si_O_Si_bridges": 45, "oxygens_on_one_Si": 6, "O_O_bonds": 0}, "structure_from_the_learned_potentials": {"cell_angstrom": [10.5, 10.5, 30.0], "elements": "O O O Si O Si O Si O O O Si Si O Si O Si O O Si O O O Si Si O O O Si Si O Si O Si O Si O Si O Si O O Si O Si O O O O Si O O O O O O O O O O Si O Si O Si O O O O O Si O Hf Hf O Hf O O O O O O Hf O Hf Hf O Hf O Hf O O O O O Hf Hf Hf O O Hf O Hf O O O O Hf Hf O O O Hf O O O Hf O O Hf O O O Hf O O O O O O Hf O Hf O O O Hf O O Hf O O Hf O Mo O O O O O Pb O Mo O O Pb O O O O O Mo Mo Mo O O O O O O O Mo", "tags": "1110100110100011111010010000001110010101011001001011010100111100100011102221121221221211112211121112121211212121221211222122212121112122121212211111111111111111111111111111", "positions_angstrom": [[2.526, 5.786, 9.671], [4.409, 1.62, 12.112], [4.444, 0.381, 9.587], [3.048, 6.274, 8.25], [5.712, 5.721, 9.654], [3.704, 4.766, 5.785], [3.866, 1.414, 7.295], [4.584, 0.329, 11.204], [0.556, 9.226, 11.936], [5.513, 8.206, 5.17], [8.318, 8.679, 11.438], [8.765, 9.824, 6.103], [5.03, 0.634, 8.112], [2.208, 0.648, 5.346], [2.046, 8.997, 11.305], [6.053, 10.163, 11.467], [5.643, 7.121, 8.823], [9.225, 0.41, 12.202], [8.383, 1.766, 9.675], [8.962, 6.721, 6.294], [6.262, 5.27, 12.281], [8.94, 5.704, 7.574], [10.147, 10.12, 5.258], [2.4, 6.311, 12.823], [7.987, 1.631, 8.089], [7.657, 6.452, 5.323], [0.04, 3.918, 8.731], [5.44, 9.821, 7.221], [5.764, 9.775, 5.614], [8.961, 4.293, 8.37], [3.328, 9.876, 11.826], [6.697, 8.698, 11.265], [0.871, 1.314, 8.943], [3.611, 1.467, 5.695], [2.461, 5.691, 5.182], [5.555, 6.438, 13.15], [8.666, 0.412, 7.293], [7.877, 3.022, 10.622], [1.766, 6.825, 7.429], [0.816, 10.2, 8.902], [6.324, 6.992, 7.368], [8.298, 4.406, 9.825], [2.659, 4.561, 10.701], [6.371, 1.542, 8.162], [6.106, 6.777, 5.762], [5.444, 1.114, 17.389], [8.414, 3.063, 7.44], [5.112, 5.533, 5.359], [1.938, 9.367, 9.734], [1.471, 6.856, 5.82], [6.359, 8.228, 9.745], [9.914, 9.81, 9.675], [4.819, 0.511, 5.018], [1.849, 4.979, 12.056], [8.879, 8.308, 6.699], [4.136, 4.368, 11.216], [3.632, 4.993, 7.405], [3.628, 3.132, 5.372], [2.353, 7.495, 11.736], [0.078, 2.762, 11.067], [9.623, 9.615, 11.269], [5.977, 7.792, 12.382], [1.202, 9.896, 5.765], [1.726, 8.403, 5.285], [5.656, 4.655, 10.893], [1.096, 9.805, 7.369], [4.09, 7.516, 8.448], [7.354, 10.024, 5.286], [6.274, 3.208, 10.563], [2.277, 3.219, 9.92], [0.77, 2.773, 9.609], [10.402, 6.494, 5.552], [4.181, 9.397, 24.548], [9.437, 9.392, 24.56], [5.327, 0.644, 24.982], [3.212, 9.4, 20.842], [1.827, 7.633, 21.32], [0.401, 2.392, 23.163], [0.47, 8.84, 15.48], [5.653, 5.896, 23.163], [5.323, 4.146, 24.977], [5.986, 4.012, 17.453], [4.177, 5.893, 24.547], [8.183, 2.392, 22.977], [5.847, 0.599, 19.687], [1.518, 0.644, 23.445], [7.046, 4.156, 21.281], [0.577, 7.589, 19.656], [7.064, 5.933, 19.374], [8.392, 5.943, 20.863], [0.404, 9.393, 23.165], [8.178, 5.895, 22.976], [2.108, 2.054, 18.984], [9.552, 4.173, 21.177], [4.324, 4.11, 21.044], [1.513, 7.642, 23.441], [5.825, 4.257, 19.585], [3.203, 2.366, 20.887], [7.043, 7.674, 21.28], [2.887, 0.648, 24.92], [0.521, 0.573, 19.539], [0.08, 7.638, 24.975], [3.254, 5.91, 20.831], [5.323, 7.644, 24.978], [4.598, 5.901, 19.286], [7.07, 0.644, 21.334], [8.141, 0.644, 24.938], [5.758, 7.677, 19.522], [4.178, 2.393, 24.55], [4.355, 0.681, 21.136], [2.926, 5.89, 22.958], [2.93, 0.178, 17.067], [1.514, 4.142, 23.442], [2.932, 9.404, 22.96], [7.079, 2.366, 19.381], [5.658, 9.396, 23.168], [8.461, 2.409, 20.84], [8.234, 2.278, 16.723], [2.884, 4.145, 24.916], [9.435, 2.389, 24.56], [0.398, 5.891, 23.16], [9.589, 7.689, 21.061], [8.138, 7.644, 24.933], [6.769, 4.144, 23.459], [0.08, 4.14, 24.977], [0.45, 7.62, 17.542], [2.931, 2.391, 22.959], [1.772, 3.991, 21.244], [2.884, 7.646, 24.91], [9.554, 0.611, 20.934], [8.415, 9.368, 20.832], [9.806, 5.872, 19.339], [9.432, 5.89, 24.559], [4.581, 9.487, 19.315], [8.137, 4.143, 24.933], [8.187, 9.401, 22.977], [0.443, 4.286, 19.745], [0.084, 0.641, 24.98], [7.075, 9.444, 19.361], [6.773, 0.645, 23.462], [4.333, 7.666, 21.036], [5.657, 2.394, 23.169], [6.768, 7.645, 23.46], [1.763, 0.749, 21.249], [10.022, 1.988, 12.685], [5.912, 6.588, 14.736], [8.364, 2.921, 12.128], [1.489, 6.524, 14.132], [9.647, 2.604, 14.288], [4.528, 2.368, 19.245], [10.401, 2.761, 16.416], [9.62, 6.301, 15.459], [3.478, 1.668, 17.644], [1.181, 1.498, 13.045], [4.704, 9.194, 15.131], [3.42, 1.033, 13.928], [9.813, 9.323, 19.076], [3.226, 7.101, 16.188], [3.95, 6.22, 13.247], [5.715, 7.777, 17.43], [6.011, 2.589, 15.025], [0.726, 6.601, 15.851], [4.838, 7.66, 15.889], [10.119, 9.344, 16.949], [1.146, 5.144, 16.686], [1.81, 5.876, 19.436], [0.193, 0.552, 17.36], [3.235, 2.773, 16.364], [1.769, 9.383, 19.435], [8.493, 9.35, 16.527], [10.048, 2.508, 19.297], [6.497, 2.512, 16.646]]}, "structure_after_r2SCAN": {"cell_angstrom": [10.5, 10.5, 30.0], "elements": "O O O Si O Si O Si O O O Si Si O Si O Si O O Si O O O Si Si O O O Si Si O Si O Si O Si O Si O Si O O Si O Si O O O O Si O O O O O O O O O O Si O Si O Si O O O O O Si O Hf Hf O Hf O O O O O O Hf O Hf Hf O Hf O Hf O O O O O Hf Hf Hf O O Hf O Hf O O O O Hf Hf O O O Hf O O O Hf O O Hf O O O Hf O O O O O O Hf O Hf O O O Hf O O Hf O O Hf O Mo O O O O O Pb O Mo O O Pb O O O O O Mo Mo Mo O O O O O O O Mo", "tags": "1110100110100011111010010000001110010101011001001011010100111100100011102221121221221211112211121112121211212121221211222122212121112122121212211111111111111111111111111111", "positions_angstrom": [[2.509, 5.791, 9.673], [4.457, 1.664, 12.111], [4.45, 0.4, 9.59], [3.048, 6.274, 8.25], [5.768, 5.784, 9.674], [3.704, 4.766, 5.785], [3.866, 1.414, 7.295], [4.636, 0.375, 11.205], [0.577, 9.019, 11.868], [5.513, 8.206, 5.17], [8.314, 8.568, 11.354], [8.765, 9.824, 6.103], [5.03, 0.634, 8.112], [2.208, 0.648, 5.346], [2.112, 9.007, 11.282], [6.134, 10.243, 11.408], [5.649, 7.158, 8.811], [9.225, 0.247, 12.154], [8.365, 1.754, 9.68], [8.962, 6.721, 6.294], [6.342, 5.39, 12.291], [8.94, 5.704, 7.574], [10.147, 10.12, 5.258], [2.529, 6.418, 12.869], [7.987, 1.631, 8.089], [7.657, 6.452, 5.323], [0.04, 3.918, 8.731], [5.44, 9.821, 7.221], [5.764, 9.775, 5.614], [8.961, 4.293, 8.37], [3.36, 9.932, 11.826], [6.704, 8.753, 11.159], [0.874, 1.337, 9.01], [3.611, 1.467, 5.695], [2.461, 5.691, 5.182], [5.608, 6.575, 13.12], [8.666, 0.412, 7.293], [7.901, 3.007, 10.653], [1.766, 6.825, 7.429], [0.847, 10.218, 8.905], [6.324, 6.992, 7.368], [8.318, 4.387, 9.842], [2.679, 4.624, 10.762], [6.371, 1.542, 8.162], [6.106, 6.777, 5.762], [5.799, 2.339, 16.969], [8.414, 3.063, 7.44], [5.112, 5.533, 5.359], [1.992, 9.407, 9.723], [1.471, 6.856, 5.82], [6.363, 8.34, 9.63], [9.952, 9.763, 9.646], [4.819, 0.511, 5.018], [1.923, 5.081, 12.152], [8.879, 8.308, 6.699], [4.178, 4.471, 11.234], [3.632, 4.993, 7.405], [3.628, 3.132, 5.372], [2.585, 7.542, 11.721], [-0.046, 2.958, 11.045], [9.65, 9.473, 11.22], [5.838, 7.863, 12.18], [1.202, 9.896, 5.765], [1.726, 8.403, 5.285], [5.71, 4.736, 10.927], [1.096, 9.805, 7.369], [4.09, 7.516, 8.448], [7.354, 10.024, 5.286], [6.306, 3.267, 10.647], [2.264, 3.25, 10.052], [0.771, 2.814, 9.653], [10.402, 6.494, 5.552], [4.568, 10.608, 24.169], [9.824, 10.603, 24.181], [5.714, 1.855, 24.603], [3.597, 10.617, 20.47], [2.223, 8.868, 20.976], [0.788, 3.603, 22.785], [0.968, 9.959, 15.073], [6.04, 7.106, 22.784], [5.71, 5.357, 24.598], [6.315, 5.259, 17.101], [4.564, 7.104, 24.168], [8.57, 3.603, 22.598], [6.222, 1.808, 19.305], [1.905, 1.855, 23.067], [7.434, 5.36, 20.907], [0.949, 8.825, 19.375], [7.435, 7.136, 19.005], [8.776, 7.144, 20.483], [0.791, 10.604, 22.786], [8.565, 7.106, 22.598], [2.475, 3.194, 18.587], [9.934, 5.378, 20.71], [4.71, 5.297, 20.684], [1.9, 8.853, 23.063], [6.197, 5.452, 19.226], [3.559, 3.577, 20.494], [7.408, 8.89, 20.895], [3.274, 1.859, 24.542], [0.889, 1.766, 19.16], [0.467, 8.849, 24.596], [3.636, 7.102, 20.475], [5.71, 8.855, 24.6], [4.966, 7.092, 18.935], [7.443, 1.834, 20.94], [8.528, 1.855, 24.56], [6.12, 8.876, 19.166], [4.565, 3.604, 24.171], [4.735, 1.9, 20.745], [3.313, 7.101, 22.58], [3.342, 1.279, 16.732], [1.901, 5.353, 23.064], [3.319, 10.615, 22.581], [7.449, 3.573, 19.001], [6.045, 10.608, 22.79], [8.86, 3.628, 20.438], [8.536, 3.505, 16.244], [3.27, 5.356, 24.537], [9.822, 3.6, 24.181], [0.785, 7.102, 22.781], [9.957, 8.907, 20.765], [8.525, 8.855, 24.554], [7.156, 5.355, 23.08], [0.467, 5.352, 24.599], [0.974, 8.749, 17.221], [3.318, 3.602, 22.58], [2.138, 5.19, 20.804], [3.271, 8.857, 24.532], [9.924, 1.818, 20.547], [8.782, 10.575, 20.441], [10.183, 7.15, 18.98], [9.819, 7.101, 24.18], [4.96, 10.684, 18.941], [8.524, 5.354, 24.554], [8.574, 10.612, 22.598], [0.829, 5.522, 19.237], [0.471, 1.852, 24.601], [7.446, 10.639, 18.954], [7.16, 1.856, 23.084], [4.713, 8.871, 20.668], [6.044, 3.605, 22.79], [7.155, 8.856, 23.081], [2.137, 1.947, 20.873], [10.069, 1.833, 12.52], [6.062, 7.05, 14.634], [8.367, 2.75, 12.17], [1.647, 6.806, 14.178], [10.182, 2.262, 14.198], [4.876, 3.578, 18.843], [10.714, 3.692, 15.942], [10.006, 7.272, 15.57], [3.829, 2.818, 17.245], [1.199, 1.205, 12.286], [4.725, 9.651, 14.614], [3.132, 1.136, 13.726], [10.203, 10.485, 18.72], [3.374, 7.76, 16.064], [4.044, 6.234, 13.381], [5.916, 8.793, 17.02], [6.287, 3.942, 14.658], [1.138, 7.347, 15.919], [4.989, 8.278, 15.613], [10.616, 10.42, 16.52], [1.306, 5.956, 16.936], [2.195, 7.141, 19.108], [0.584, 1.664, 16.975], [3.471, 3.876, 15.958], [2.157, 10.584, 19.066], [8.998, 10.339, 16.104], [10.428, 3.692, 18.866], [6.8, 3.774, 16.248]]}, "run_times": ["melt and quench of 2 cells with the learned potential PET-MAD, 64 runs (172 atoms): 2,298 to 9,386 s each on 4 vCPUs (AMD EPYC, Intel Xeon).", "r²SCAN relaxation, 128 runs (172 atoms): 112 to 1,208 s each on 16 vCPUs (AMD EPYC, Intel Xeon).", "HSE06 single point, 4 runs (172 atoms): 526 to 946 s each on 16 vCPUs (AMD EPYC, Intel Xeon)."]}